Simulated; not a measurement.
{"formula": "KBH4", "space_group": "R-3m", "property": "relaxed structure and formation energy", "method": {"name": "r²SCAN", "program": "dft", "known_error": "On compounds other than oxides and halides in our tests, it missed measured formation enthalpies by 0.06 eV per atom and volumes by 1.6% on average. Its competing phases and elements may have used any of our builds. Put on one zero, their energies agreed within 0.13 meV per atom in nine of ten, but about one magnetic run in fifty ended in another state."}, "notes": ["A learned potential took the relaxation's first steps, and DFT finished it. No distortion of lower symmetry was looked for, except any that an order of spins or orbitals brings, so the crystal may be unstable against one.", "The hull is built from a list of measured and predicted phases of these elements, in the same method. Most of those were relaxed by a learned potential and then loosely by DFT, which in a few left the potential's cell as it was.", "The formation energy leaves out zero-point energy, which matters with so much hydrogen.", "A label such as K1 counts that element's sites, in the structure's order.", "The formation energy is relative to bcc K, α-rhombohedral B and H₂ molecules.", "The gap in r²SCAN is typically 20 to 30% too narrow, by our tests."], "values": {"formation_energy_eV_per_atom": -0.454, "energy_above_hull_meV_per_atom": 0, "cohesive_energy_eV_per_atom": 3.18, "band_gap_eV": 6.52, "gap_is_direct": false, "least_direct_gap_eV": 6.79, "density_g_per_cm3": 1.25, "volume_Å3_per_atom": 11.95, "magnetic_order": "none", "dimensions_of_bonding": 3, "is_polar": false, "nearest_neighbours_Å": {"B–H": 1.22, "K–H": 2.74}, "neighbours": {"K1": "12 H at 2.79 Å", "K2": "12 H (6 at 2.74 and 6 at 2.79 Å)", "B": "4 H (3 at 1.22 and 1 at 1.23 Å)", "H1": "1 B at 1.23 Å and 3 K at 2.79 Å", "H2": "1 B at 1.22 Å and 3 K (1 at 2.74 and 2 at 2.79 Å)"}, "lowest_mixture_of_other_formulas": [{"formula": "K3(BH4)2", "space_group": "R-3m", "share_of_atoms": 0.677, "formation_energy_eV_per_atom": -0.404, "structure_is_from": "Alexandria"}, {"formula": "H2", "share_of_atoms": 0.188}, {"formula": "K2B12H12", "space_group": "Fm-3", "share_of_atoms": 0.135, "formation_energy_eV_per_atom": -0.409, "structure_is_from": "the Materials Project"}], "energy_above_that_mixture_meV_per_atom": -125}, "measured": ["Measured on KBH4 (Fm-3m): density 1.17 g/cm³.", "Measured on KBH4 (Fm-3m): density 1.178 g/cm³.", "Measured on KBH4 (Fm-3m): density 1.18 g/cm³.", "Measured on KBH4 (Fm-3m): formation enthalpy -227.4 kJ/mol (298 K).", "Measured on KBH4 (Fm-3m): formation enthalpy -227.4 kJ/mol, or -0.3928 eV/atom (298 K).", "Measured on KBH4 (Fm-3m): formation enthalpy -220 kJ/mol.", "Measured on KBH4 (P42/nmc): volume 12.01 Å³/atom (diffraction)."], "structure": {"cell": {"a": 4.725, "c": 22.256}, "sites": [["K", "3a", 0, 0, 0], ["K", "3b", 0, 0, 0.5], ["B", "6c", 0, 0, 0.2487], ["H", "6c", 0, 0, 0.1937], ["H", "18h", 0.1407, 0.8593, 0.2672]], "relaxed_in": "r²SCAN", "before_relaxation": {"source": "a calculated one from the Alexandria database", "space_group": "R-3m", "cell": {"a": 4.723, "c": 22.577}, "sites": [["K", "3a", 0, 0, 0], ["K", "3b", 0, 0, 0.5], ["B", "6c", 0, 0, 0.2489], ["H", "6c", 0, 0, 0.1944], ["H", "18h", 0.1415, 0.8585, 0.2673]]}}, "notes_on_the_results": {"notes": ["Another structure of this formula, a measured one (COD 1533050) in space group P4_2/nmc, lies 1 meV per atom below the crystal, which counts as a tie, and has nearly the same volume.", "No moments survive from a start with parallel spins.", "The band gap is indirect, from Γ to the zone-boundary point k = (0, 0.5, 1). The least direct gap lies at the zone-boundary point k = (0, 0.5, 1). Here k is in the reciprocal axes of the conventional cell."]}, "run_times": {"relaxation_and_ground_state": ["The learned potential PET-MAD, first guess at the structure, which DFT may not use (12 atoms): 11 s on 4 vCPUs (Intel Xeon).", "r²SCAN single point, 2 runs (12 atoms): 6 s (64 k-points, spin-polarised) and 7 s (256 k-points) on 4 vCPUs (Intel Xeon).", "r²SCAN relaxation (12 atoms, 64 k-points, 5 steps): 9 s on 4 vCPUs (Intel Xeon).", "r²SCAN single point with band energies, 2 runs (12 atoms, 64 k-points): 5 s (bands at 9 k-points) and 7 s (bands at 48 k-points) on 4 vCPUs (Intel Xeon).", "Together these used 3.0 vCPU-minutes."]}}